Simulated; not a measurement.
{"property": "core-level binding energies and their shifts (XPS)", "surface": "bare GaN(10-10)", "species": "MgCp2 (bis(cyclopentadienyl)magnesium), adsorbed whole. Its Mg is bonded to 2 N of the surface; 2 of its C are each bonded to 1 Ga of the surface. Within the adsorbate 4 Mg–C bonds opened.", "structure_from": "r²SCAN+rVV10 in our DFT code relaxed it, after a search with a learned potential. It's the lowest structure found in which the adsorbate stays whole, and its reactions, which may lead lower, weren't searched for. In that functional it lies at -3.05 eV from the clean slab and the free adsorbate.", "series": ["Core levels after adsorption of the compounds MCp2 on bare GaN(10-10), changing the central atom M", "Core levels after adsorption of MgCp2 on the bare nonpolar faces of hexagonal semiconductors, changing the compound"], "slab": "The slab was cut from the bulk crystal, with 4 bilayers and a bare, relaxed back. The lowest 2 are held. Here its cell has 48 Ga, 48 N, Mg, 10 C and 10 H in all, on 0.99 nm², which makes 1.01 of the added species per nm².", "definition": "A binding energy is the energy that takes one electron out of that atom's core shell, with the other electrons relaxed and the nuclei held, as in the main line of an X-ray photoelectron spectrum (XPS). It counts from the clean face's vacuum level, with the substrate's own lines held where they are on the clean face, as spectra are aligned in practice. A measured spectrum counts from the sample's Fermi level, and so lies several eV lower, so it's the distances between the lines here, the substrate's included, that compare with one. A shift is this line less the other, so that a positive one is a higher binding energy. Its initial-state part is the change in the depth of the shell's Kohn–Sham level without a hole, and its final-state part is the rest, which is negative where the hole is better screened. Satellites, multiplets and vibrations are left out.", "method": "Plane-wave PAW DFT in VASP 6.6.1, in r²SCAN, HSE06 and PBEsol, all on that one structure, with a cutoff of 450 eV, real-space projectors, Gaussian smearing of 0.05 eV, the Γ point, and the Coulomb kernel cut off across the vacuum. The PAW files are Ga_d, N_GW, Mg_GW, C and H. Each energy is the difference of two self-consistent total energies, with and without the hole (ΔSCF). The hole is spherical and has no spin, and the rest of the core is frozen. The runs have no spin. The electron leaves the slab. Our own classical correction turns the thin slab, with a hole in every cell, into a thick solid with one hole. It treats the hole as a charge in a layered dielectric (after Komsa and Pasquarello, Phys. Rev. Lett. 110, 095505, 2013), whose permittivity is the slab's own answer to a field in r²SCAN. With a hole the bands' fillings are held, with few or no empty bands, so VASP's warnings of too few bands and of their order are expected. The energy is minimised until a step gains under 3 meV, or for at most 16 steps (twice, if those still gain over 30), in PBEsol from the ground state's orbitals, and then in each other functional from the last one's. That aims at the state which grows out of the ground state, though where the hole pulls an empty level down, electrons can drift into it. Charges are Bader's, from critic2, and count the hole's own. They're only a rough guide to a shift, since a hole makes its atom's basin swell, and the border between two atoms of one element moves easily. So a species' gain of Bader electrons overstates what the hole draws from the slab, most of all where its atom is bonded to the surface. A bond here is a distance within about 0.4 Å of the sum of two covalent radii.", "scale": "The calculation gives only differences, so each functional is made to match one measured line of each element, which no shift depends on: Mg 2p3/2 at 49.5 eV from the Fermi level in magnesium (as given by the X-Ray Data Booklet), with HSE06 made to match r²SCAN on MgCp2 gas instead; C 1s at 290.84 eV in CH4 gas (as given by Wang and Chong, 2025); Ga 2p3/2 at 1116.4 eV from the Fermi level in gallium (as given by the X-Ray Data Booklet), with HSE06 made to match r²SCAN on GaMe3 gas instead; N 1s at 405.52 eV in NH3 gas (as given by Jana and Herbert, 2023). ", "known_errors": "Our lab check was on OH, water and small molecules on oxides, half of them on TiO₂. r²SCAN missed 14 measured shifts between two lines of one element in one sample by 0.30 eV on average, or 11% of their mean size (HSE06 by 0.31 eV and PBEsol by 0.29 eV), and by 1.1 at most, and had the right sign in 14 of the 14 of 0.2 eV or more. It missed 4 distances between lines of unlike elements by 0.34 eV on average, or 0.16% (HSE06 by 0.26 eV and PBEsol by 0.53 eV), and by 0.5 at most. That met our own marks. It had no case like this one, with such a species on this sort of substrate, so these values' errors may be larger. The scale of Mg and Ga is set in a metallic crystal, and carries over to other materials less well. On such scales r²SCAN's binding energies of gases were off from measurements by -0.1 to +0.1 eV for Sn, -1.2 to -0.3 eV for Ti, -1.1 to -0.3 eV for Cr, +0.3 to +0.4 eV for Fe and +0.2 to +0.9 eV for Co (at most 0.3%), and no other element was tested. A distance between such a line and another element's has that error too, and shifts between like compounds should be surer. On the molecules by which we chose the PAW files, r²SCAN's shifts differed on average from those of all-electron PySCF, whose whole core relaxes, by 0.29 eV for Mg (12%; 4 molecules; 0.07 eV in the final-state part alone), 0.05 eV for C (1%; 10 molecules; 0.03 eV in the final-state part alone), 0.04 eV for Ga (2%; 4 molecules; 0.29 eV in the final-state part alone) and 0.04 eV for N (1%; 8 molecules; 0.02 eV in the final-state part alone). In tests on a few insulators and semiconductors, a line moved by 0.03 eV on average and 0.16 at most with the holes twice as far apart, at the same coverage (21 holes, in PBEsol); by 0.03 eV on average and 0.10 at most with a thicker slab (9 holes, in PBEsol); by 0.01 eV on average and 0.08 at most with a finer k-mesh (15 holes, in PBEsol); by 0.03 eV on average and 0.13 at most with a cutoff of 600 eV and exact projectors (9 holes, in r²SCAN). Between our thin slabs of one compound, the distance of the substrate's own lines from each other varies by up to about 0.4 eV (0.7 in SrTiO₃). No shift of a surface species from a free molecule was checked against measurements, and such a one also has the error of the face's vacuum level. The lines are for this coverage, and include the field of the species in the other cells. In three PBEsol tests outside metals, a quarter of the coverage moved a line by 0.14 to 0.37 eV, or 14 to 27% of the species' change to the vacuum level. A line also depends on its structure: bonds 0.02 Å shorter moved one molecule's Hf 4f by 0.22 eV.", "doubts_on_the_structure": ["It counts as whole, but has 6 Mg–C bonds stretched by over 18%, and so has gone part of the way to a reaction."], "substrate": {"about": "Its own lines are of a hole on one atom near the clean slab's middle, which is only 5 Å under its outermost atoms, moved by their initial-state shifts to the mean of that element's atoms there.", "binding_energy_eV": {"Ga 2p3/2": {"r²SCAN": 1121.56, "HSE06": 1121.52, "PBEsol": 1121.49}, "N 1s": {"r²SCAN": 401.79, "HSE06": 401.79, "PBEsol": 402.08}}, "electronic_permittivity_in_the_slab's_middle_in_r²SCAN": 6.0, "change_of_the_vacuum_level_from_the_clean_face's_in_r²SCAN_eV": -0.84}, "lines": [{"line": "Mg 2p3/2", "atom": "Mg1", "which_is": "Mg in MgCp2, bonded to 4 C, and to 2 N of the surface", "atoms_like_it_with_itself": 1, "bond_lengths_ang": {"C": [2.34, 2.42, 2.46, 2.52], "surface N": [2.09, 2.15]}, "height_over_the_clean_face's_outermost_heavy_atom_ang": 1.6, "binding_energy_eV": {"r²SCAN": 55.88, "HSE06": 55.86, "PBEsol": 55.65}, "shifts": [{"from": "free MgCp2's Mg bonded to 10 C", "eV": {"r²SCAN": -0.79, "HSE06": -0.8, "PBEsol": -0.85}, "initial-state_part_in_r²SCAN_eV": 0.76, "final-state_part_in_r²SCAN_eV": -1.55}], "in_r²SCAN": {"bader_charge_without_and_with_the_hole_e": [1.65, 2.06], "species'_gain_of_bader_electrons_with_the_hole": 0.32, "correction_for_the_hole's_images_already_included_eV": 3.42}}, {"line": "C 1s", "atom": "C2", "which_is": "C in MgCp2, bonded to H and 2 C, and to Ga of the surface", "atoms_like_it_with_itself": 2, "bond_lengths_ang": {"H": [1.1], "C": [1.43, 1.44], "surface Ga": [2.21]}, "height_over_the_clean_face's_outermost_heavy_atom_ang": 1.9, "binding_energy_eV": {"r²SCAN": 289.34, "HSE06": 289.33, "PBEsol": 289.44}, "shifts": [{"from": "free MgCp2's C bonded to H, 2 C and Mg", "eV": {"r²SCAN": -0.63, "HSE06": -0.68, "PBEsol": -0.64}, "initial-state_part_in_r²SCAN_eV": 0.96, "final-state_part_in_r²SCAN_eV": -1.59}], "in_r²SCAN": {"bader_charge_without_and_with_the_hole_e": [-0.41, -1.33], "species'_gain_of_bader_electrons_with_the_hole": 0.29, "range_of_the_like_atoms'_initial-state_shifts_from_this_one_eV": [0.0, 0.06], "correction_for_the_hole's_images_already_included_eV": 3.53}}, {"line": "C 1s", "atom": "C3", "which_is": "C in MgCp2, bonded to H, 2 C and Mg", "atoms_like_it_with_itself": 4, "bond_lengths_ang": {"H": [1.09], "C": [1.4, 1.43], "Mg": [2.34]}, "height_over_the_clean_face's_outermost_heavy_atom_ang": 3.0, "binding_energy_eV": {"r²SCAN": 289.72, "HSE06": 289.73, "PBEsol": 289.76}, "shifts": [{"from": "free MgCp2's C bonded to H, 2 C and Mg", "eV": {"r²SCAN": -0.25, "HSE06": -0.28, "PBEsol": -0.32}, "initial-state_part_in_r²SCAN_eV": 1.29, "final-state_part_in_r²SCAN_eV": -1.54}], "in_r²SCAN": {"bader_charge_without_and_with_the_hole_e": [-0.24, -1.32], "species'_gain_of_bader_electrons_with_the_hole": 0.27, "range_of_the_like_atoms'_initial-state_shifts_from_this_one_eV": [-0.11, 0.06], "correction_for_the_hole's_images_already_included_eV": 3.59}}, {"line": "C 1s", "atom": "C4", "which_is": "C in MgCp2, bonded to H and 2 C", "atoms_like_it_with_itself": 4, "bond_lengths_ang": {"H": [1.08], "C": [1.39, 1.43]}, "height_over_the_clean_face's_outermost_heavy_atom_ang": 2.6, "binding_energy_eV": {"r²SCAN": 289.46, "HSE06": 289.45, "PBEsol": 289.51}, "shifts": [{"from": "free MgCp2's C bonded to H, 2 C and Mg", "eV": {"r²SCAN": -0.51, "HSE06": -0.56, "PBEsol": -0.57}, "initial-state_part_in_r²SCAN_eV": 1.08, "final-state_part_in_r²SCAN_eV": -1.59}], "in_r²SCAN": {"bader_charge_without_and_with_the_hole_e": [-0.19, -1.26], "species'_gain_of_bader_electrons_with_the_hole": 0.25, "range_of_the_like_atoms'_initial-state_shifts_from_this_one_eV": [-0.08, 0.25], "correction_for_the_hole's_images_already_included_eV": 3.55}}, {"line": "Ga 2p3/2", "atom": "Ga5", "which_is": "surface Ga bonded to 3 N, and to C of the species", "atoms_like_it_with_itself": 2, "bond_lengths_ang": {"N": [1.85, 1.95, 1.95], "species C": [2.27]}, "height_over_the_clean_face's_outermost_heavy_atom_ang": 0.0, "binding_energy_eV": {"r²SCAN": 1121.72, "HSE06": 1121.7, "PBEsol": 1121.64}, "shifts": [{"from": "the substrate's own line", "eV": {"r²SCAN": 0.16, "HSE06": 0.19, "PBEsol": 0.15}, "initial-state_part_in_r²SCAN_eV": 0.24, "final-state_part_in_r²SCAN_eV": -0.08}], "in_r²SCAN": {"bader_charge_without_and_with_the_hole_e": [1.54, 1.79], "range_of_the_like_atoms'_initial-state_shifts_from_this_one_eV": [0.0, 0.28], "correction_for_the_hole's_images_already_included_eV": 3.3}}, {"line": "N 1s", "atom": "N6", "which_is": "surface N bonded to 3 Ga, and to Mg of the species", "atoms_like_it_with_itself": 1, "bond_lengths_ang": {"Ga": [1.9, 1.93, 1.93], "species Mg": [2.09]}, "height_over_the_clean_face's_outermost_heavy_atom_ang": 0.0, "binding_energy_eV": {"r²SCAN": 401.33, "HSE06": 401.33, "PBEsol": 401.61}, "shifts": [{"from": "the substrate's own line", "eV": {"r²SCAN": -0.46, "HSE06": -0.46, "PBEsol": -0.47}, "initial-state_part_in_r²SCAN_eV": -0.58, "final-state_part_in_r²SCAN_eV": 0.12}], "in_r²SCAN": {"bader_charge_without_and_with_the_hole_e": [-1.7, -1.39], "correction_for_the_hole's_images_already_included_eV": 3.27}}, {"line": "N 1s", "atom": "N7", "which_is": "surface N bonded to 3 Ga, and to Mg of the species", "atoms_like_it_with_itself": 1, "bond_lengths_ang": {"Ga": [1.87, 1.95, 1.96], "species Mg": [2.15]}, "height_over_the_clean_face's_outermost_heavy_atom_ang": 0.1, "binding_energy_eV": {"r²SCAN": 401.61, "HSE06": 401.63, "PBEsol": 401.86}, "shifts": [{"from": "the substrate's own line", "eV": {"r²SCAN": -0.18, "HSE06": -0.16, "PBEsol": -0.22}, "initial-state_part_in_r²SCAN_eV": -0.23, "final-state_part_in_r²SCAN_eV": 0.05}], "in_r²SCAN": {"bader_charge_without_and_with_the_hole_e": [-1.68, -1.38], "correction_for_the_hole's_images_already_included_eV": 3.27}}], "agreement_of_the_functionals": {"shifts_whose_sign_they_agree_on": 7, "shifts_whose_sign_they_disagree_on": 0, "their_mean_span": "0.05 eV, or 11% of the shifts' mean size"}, "clean_face's_top_atoms'_binding_energies_in_r²SCAN_eV": ["N bonded to 3 Ga, 0.0 Å deep: 400.98", "Ga bonded to 3 N, 0.3 Å deep: 1122.21", "Ga bonded to 4 N, 0.8 Å deep: 1121.22", "N bonded to 4 Ga, 0.9 Å deep: 402.21"], "structure": {"about": "In Å, with z along the outward normal. The atoms with lines are numbered, and the rest of the species and the slab's nearest atoms follow.", "cell_ang": [[10.845, 0.0, 0.0], [-4.937, 9.095, 0.0], [0.0, 0.0, 24.0]], "atoms": ["Mg1 0.00 0.00 0.00", "C2 0.33 -2.99 0.36", "C3 -0.48 1.78 1.44", "C4 -0.52 3.14 1.00", "Ga5 -2.91 2.22 -1.58", "N6 -1.23 -0.72 -1.52", "N7 1.37 0.70 -1.50", "C 1.28 -1.30 1.59", "C 1.53 -2.22 0.58", "C -0.63 -2.53 1.31", "C -0.07 -1.48 2.04", "H 2.00 -0.61 2.02", "H 2.50 -2.45 0.14", "H 0.38 -4.00 -0.07", "H -1.64 -2.90 1.42", "H -0.54 -0.94 2.84", "C -1.83 3.41 0.61", "C -2.59 2.20 0.67", "C -1.74 1.21 1.25", "H 0.37 1.33 1.95", "H 0.27 3.87 1.11", "H -2.21 4.37 0.29", "H -3.67 2.18 0.75", "H -2.06 0.22 1.53", "N -3.82 3.82 -1.66", "Ga 2.31 -0.87 -1.86", "Ga -0.40 -2.43 -1.65", "Ga -2.98 -0.94 -2.32", "Ga -0.26 0.57 -2.58", "Ga 2.52 2.06 -2.31", "N -3.92 0.77 -2.40", "N -1.17 2.27 -2.47", "N -1.04 5.36 -1.62", "Ga -0.20 3.73 -1.70", "Ga -2.71 5.10 -2.47", "Ga -5.51 3.58 -2.41", "N 1.29 -2.28 -2.57", "N -1.50 -3.79 -2.45", "Ga -4.26 1.35 -4.31", "Ga -1.50 2.87 -4.33", "N 1.59 3.77 -2.40", "Ga 5.12 0.72 -1.83", "N -2.72 -1.48 -4.26", "N 0.06 0.00 -4.38", "N 2.82 1.53 -4.26", "N 4.09 -0.75 -2.45", "N -4.11 -2.25 -1.55", "N 4.23 2.28 -1.55"]}, "run_times": ["the ground state of a slab in VASP, in PBEsol and then r²SCAN and then HSE06, with its answer to a field (117 atoms): 2,568 s on 16 vCPUs (AMD EPYC).", "a core hole of a slab in VASP, in PBEsol and then r²SCAN and then HSE06, 7 runs (117 atoms): 905 to 1,532 s each on 16 vCPUs (AMD EPYC, Intel Xeon)."]}